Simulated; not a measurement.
{"formula": "InNpCl5", "space_group": "C2/c", "property": "orbital make-up of the electronic states", "method": {"name": "r²SCAN+U (U = 1 eV on Np), with Löwdin's projections of the states", "program": "dft", "known_error": "We haven't tested it with a U on an f shell, and without a U another choice of orbitals often changes a share by 10 to 60% of itself, and typically moves a centre by 0.1 eV, or by 0.3 for an early metal's d and 0.7 for a metal's p."}, "notes": ["The DFT code projects the states on free atoms' orbitals, made orthogonal by Löwdin's method, and our own script averages over energy, so counts and shares are approximate.", "A shell's centre is the mean energy of the middle 80% of its filled states, over all its element's atoms, and its marks are the means around their 10% and 90% points. Its count includes its share of the bonds, so a formally empty shell has one too.", "Energies are from the valence-band top, and states are counted down to −12 eV, or −17 for In 5s, In 5p, Np 6d and Cl 3p. A shell may have gaps between its marks, so its centre is a mean and needn't be a level. Weight in a distant band can pull a mark far out, and the centre too.", "The U lowers the filled states of the shell that it acts on and raises the empty ones, so these figures depend on its size.", "In reality the 5f states of Np are much changed by spin–orbit coupling and by correlation, which are left out, so their figures are only a rough guide.", "The shares of the highest filled and the lowest empty state are means over any states that are degenerate with them. Those within 0.3 eV can differ, since a flatter band nearby can outweigh that state.", "The rest of the states lies in shells that aren't named, such as most elements' outer s, or in no orbital, as between the atoms. Most metals' empty p shells aren't projected on, so their neighbours' counts and shares take in part of that weight.", "The d shell of Np is wide enough to take in part of the neighbours' states, so its weight in the filled states can be too high.", "These states are calculated without spin–orbit coupling, which would split In 5p.", "The remaining notes are on the crystal's structure and ground state.", "The ground state's moments on neptunium are the spins alone, without the orbital moments that spin–orbit coupling brings. The real moments on neptunium, and their order, may be quite different, or they may vanish.", "r²SCAN+U can choose the wrong magnetic order, or give one to a crystal that really has none."], "caution": "The crystal's structure or ground state is in some doubt; see the notes after the results.", "structure": {"cell": {"a": 11.881, "b": 8.426, "c": 10.548, "beta": 113.6}, "sites": [["In", "4e", 0, 0.4782, 0.25], ["Np", "4a", 0, 0, 0], ["Cl", "4e", 0, 0.0802, 0.25], ["Cl", "8f", 0.0799, 0.2857, 0.9957], ["Cl", "8f", 0.2193, 0.1048, 0.6227]], "relaxed_in": "r²SCAN+U (U = 1 eV on Np)", "starting_structure": "a calculated one from the Alexandria database"}, "values": {"filled_shells": {"In 5s": {"electrons_per_atom": 1.9, "centre_eV": -1.71, "lower_mark_eV": -4.2, "upper_mark_eV": -0.2}, "In 5p": {"electrons_per_atom": 0.6, "centre_eV": null, "lower_mark_eV": null, "upper_mark_eV": -2.0}, "Np 6d": {"electrons_per_atom": 2.1, "centre_eV": null, "lower_mark_eV": null, "upper_mark_eV": -2.2}, "Np 5f": {"electrons_per_atom": 3.8, "centre_eV": -1.6, "lower_mark_eV": -2.6, "upper_mark_eV": -0.8}, "Cl 3p": {"electrons_per_atom": 5.3, "centre_eV": -2.44, "lower_mark_eV": -3.8, "upper_mark_eV": -1.4}}, "shares_within_0.3_eV_of_the_valence_band_top_percent": {"In 5s": 50, "Cl 3p": 38, "Np 5f": 8, "Np 6d": 2, "the rest": 3}, "shares_within_0.3_eV_of_the_conduction_band_bottom_percent": {"Np 5f": 83, "Cl 3p": 13, "In 5p": 1, "In 5s": 1, "the rest": 2}, "shares_of_the_highest_filled_state_percent": {"In 5s": 43, "Cl 3p": 36, "Np 5f": 19, "the rest": 2}, "shares_of_the_lowest_empty_state_percent": {"Np 5f": 92, "Cl 3p": 5, "In 5p": 1, "the rest": 2}, "other_spins_edge_below_the_valence_band_top_eV": 0.11, "other_spins_edge_above_the_conduction_band_bottom_eV": 0.84, "top_and_bottom_have_opposite_spins": false}, "ground_state": {"method": "r²SCAN+U", "program": "dft", "energy_above_hull_meV_per_atom": 197, "magnetic_order": "ferromagnetic", "kind_of_order_is_decided_in_this_method": false}, "notes_on_the_results": {"notes": ["Part of In 5p lies far down, among the s bands, which pull its lower mark down to −14.5 eV, and can pull its centre too, which comes out at −4.93 eV, so neither is given as a value.", "Part of Np 6d lies far down, among the s bands, which pull its lower mark down to −14.7 eV, and can pull its centre too, which comes out at −5.23 eV, so neither is given as a value.", "The remaining notes are on the crystal's structure and ground state.", "The magnetic order is undecided, since the lowest states are too close to rank with confidence.", "The gap depends on the order: in r²SCAN+U and on the same k-points, another state, with opposed spins and no net moment, has a gap that is 0.16 eV wider.", "The electrons with a U may settle in several states, and this is the lowest that a search found in this cell."]}, "run_times": {"this_property": ["r²SCAN+U single point with density of states (14 atoms, 48 k-points, 486-point k-mesh for the density of states, spin-polarised): 89 s on 16 vCPUs (Intel Xeon)."]}}